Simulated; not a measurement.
{"formula": "Fe3Ir", "space_group": "P4/mmm", "property": "electric field gradients and quadrupole couplings", "method": {"name": "r²SCAN", "program": "dft", "known_error": "These runs use the DFT code's usual PAW data, as the ground state did."}, "notes": ["The gradients are for atoms at rest. Vzz is the tensor's principal value of largest size. A coupling is the size of eQVzz/h, for the isotope's tabulated quadrupole moment Q (Stone, IAEA, INDC(NDS)-0833, 2021). A site's number counts its element's sites in the structure's order.", "Spin–orbit coupling is left out, which can move the gradients at and beside Ir. In our tests it moved some heavy elements' by next to nothing, and Bi's in Bi₂Se₃ by over half.", "The gradients are those of the magnetic state, whose order, uneven filling of the orbitals or slight distortion can give a site a gradient or an asymmetry that the structure's symmetry forbids. Where it makes a site's atoms differ, the largest is given. An NQR line leaves out the hyperfine field of that order, which would split it.", "The remaining notes are on the crystal's structure and ground state.", "The magnetic orders were compared without spin–orbit coupling, which is strong on Ir, and can change which is lowest.", "r²SCAN can give a metal moments that are too large, or that the real one lacks, and can choose the wrong order."], "caution": "Some of these results are doubtful; see the notes after them.", "structure": {"cell": {"a": 4.17, "c": 2.93}, "sites": [["Fe", "1a", 0, 0, 0], ["Fe", "2e", 0, 0.5, 0.5], ["Ir", "1c", 0.5, 0.5, 0]], "relaxed_in": "r²SCAN", "starting_structure": "a calculated one from the Alexandria database"}, "values": {"sites": {"Fe1": {"Vzz_1e21_V_per_m2": -0.63, "asymmetry": 0.0}, "Fe2": {"Vzz_1e21_V_per_m2": -0.22, "asymmetry": 0.03}, "Ir": {"Vzz_1e21_V_per_m2": 4.48, "asymmetry": 0.0, "Vzz_axis": "along c", "isotope": "191Ir", "quadrupole_coupling_size_MHz": 88.4, "highest_NQR_line_MHz": 44.2}}}, "ground_state": {"method": "r²SCAN", "program": "dft", "energy_above_hull_meV_per_atom": 0, "magnetic_order": "ferromagnetic"}, "notes_on_the_results": {"notes": ["By Löwdin's projections in the DFT code, Ir's d orbitals hold 8.13 electrons, and dxy + dx²−y² − (dxz + dyz)/2 − dz² is +0.05, with z along the axis of Vzz. These counts move charge from anions to cations, so they compare only between sites with like neighbours, and to about 0.03 electron. A positive imbalance makes Vzz more positive, but uneven p orbitals, which aren't counted, often outweigh it.", "The gradient at Ir is less sure than the known error says.", "At Fe1 and Fe2, a coarser mesh of k-points may change the gradient by up to a quarter, or by 0.04 × 10²¹ V/m² where it is small."]}, "run_times": {"this_property": ["r²SCAN single point with electric field gradients (4 atoms, 19,494 k-points, spin-polarised): 40 s on 16 vCPUs (Intel Xeon).", "r²SCAN single point with electric field gradients on a coarser k-mesh as a check (4 atoms, 7,448 k-points, spin-polarised): 54 s on 4 vCPUs (Intel Xeon).", "r²SCAN single point (4 atoms, 3,872 k-points, spin-polarised): 63 s on 4 vCPUs (AMD EPYC).", "Together these used 18 vCPU-minutes."]}}